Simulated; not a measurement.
{"formula": "Cu2CmO4", "space_group": "I4_1/a", "property": "refractive index and optical absorption", "method": {"name": "r²SCAN by independent particles, moved to HSE06's gap, without excitons, local fields, phonons or spin–orbit coupling", "program": "dft", "known_error": "We have no test on magnets, and in our tests on 54 other crystals with direct gaps over 1.2 eV, it missed the refractive index measured below the gap by 3% on average."}, "notes": ["Spin–orbit coupling, which is left out, narrows the band gap by an estimated 0.07 eV, and may move the onsets by as much.", "HSE06 can hold up moments and open a false gap in a compound of more than divalent copper that is really a metal.", "The onsets share the error of HSE06's gap. We have no test on such magnets, and in our tests on four magnetic dioxides of actinides HSE06 missed the measured gap by 0.3 eV on average.", "Coordinates of k are in the reciprocal axes of the conventional cell.", "The remaining notes are on the crystal's structure and ground state.", "Nearly all the compounds of Cm from which the hull is built are copies of like elements' compounds, so a missing competing phase is likelier than usual.", "r²SCAN can choose the wrong magnetic order, or give one to a crystal that really has none."], "caution": "Some of these results are doubtful; see the notes after them.", "values": {"refractive_index_at_long_wavelengths": 2.73, "electronic_permittivity": 7.43, "refractive_index_at_589_nm": 3.49, "refractive_index_at_589_nm_by_polarisation": {"across c": 3.07, "along c": 4.21}, "birefringence_at_long_wavelengths": 0.669, "birefringence_at_589_nm": 1.177, "abbe_number": null, "onset_of_direct_absorption_at_1_per_μm_eV": 1.81, "onset_above_band_gap_eV": 0.02, "onset_of_direct_absorption_at_10_per_μm_eV": 1.88, "direct_absorption_at_589_nm_per_μm": 34, "efficiency_of_an_ideal_solar_cell_0.5_μm_thick_by_direct_absorption_percent": 26.6}, "structure": {"origin_choice": 2, "cell": {"a": 5.754, "c": 9.667}, "sites": [["Cu", "8c", 0, 0, 0], ["Cm", "4b", 0, 0.25, 0.625], ["O", "16f", 0.144, 0.0328, 0.8243]], "relaxed_in": "r²SCAN", "starting_structure": "a guess, made by putting other elements into another crystal's structure, with its cell estimated from like compounds, by learned potentials and a fit to DFT's volumes"}, "ground_state": {"method": "r²SCAN", "program": "dft", "energy_above_hull_meV_per_atom": 0, "magnetic_order": "antiferromagnetic", "kind_of_order_is_decided_in_this_method": false}, "notes_on_the_results": {"notes": ["Every transition is moved up by 1.36 eV, which makes the least direct gap 1.81 eV, as in HSE06. That is also its band gap, to within 0.02 eV.", "The transition across r²SCAN's least direct gap, at a point near k = (0.15, 0.02, 0.96), is weak: its Kane energy 2|p|²/m is 0.12 eV, as a mean over polarisations (0.06 across c and 0.24 along c). No transition at that point up to 3.0 eV higher has a mean Kane energy of 1 eV. But absorption is strong just above that gap, so the transition across the least direct gap doesn't describe the edge.", "Some polarisation reaches 1 per μm at 1.81 eV, and at 1.91 eV all of them do, a spread of 0.10 eV.", "Up to 9 eV, the mean ε₂, smoothed by 0.1 eV, has peaks of 8.2 at 2.1 eV, 6.5 at 3.0 eV, 6.2 at 4.0 eV and 3.5 at 6.4 eV.", "Light of 589 nm lies above the direct gap, so the index there is the real part of a complex one, which we haven't tested and which can change fast with the wavelength. The mean index doesn't rise from 656 nm to 486, where it is 3.58 and 2.86, so it has no Abbe number.", "Sunlight (AM1.5G) offers 19.8 mA/cm² above the band gap of 1.79 eV, of which a film 500 nm thick on a mirror, with no reflection at its front, absorbs 19.3. With only the radiative loss of a perfect absorber with that gap, a film's efficiency would be 26.6%. That is as uncertain as the absorption near the edge.", "The shift exceeds the gap that it corrects, so the strength of the absorption near the edge is uncertain. Where that absorption is strong, the index is uncertain too, even at long wavelengths. In a magnet one shift for all transitions is crude, and those within an ion's own shell, which colour many such crystals, are missing. Its magnetic order, with its orbitals, has less symmetry than the given structure, and so adds to any difference between polarisations. Domains, or warmth, would average that part out. If p, d or f levels of Cm form a band edge, spin–orbit coupling mixes them, which can brighten a weak or forbidden transition, though not one that parity forbids, and can shrink the spread between polarisations. r²SCAN misplaces the f levels of Cm, so the transitions from or to them are unreliable.", "The order of its spins splits polarisations that the given structure makes alike, so the spread of the onsets is unsure, and the birefringence may owe something to that order.", "The remaining notes are on the crystal's structure and ground state.", "The magnetic order is undecided, since the runs disagree on how the lowest states rank.", "In its magnetic order, a distortion strains the crystal by up to 1.5% and shifts atoms by up to 0.05 Å, which is averaged out in the structure that is given.", "Without a U, the gap in r²SCAN of a compound with moments on an open d shell can be several times too narrow."]}, "run_times": {"this_property": ["HSE06 single point with band energies (14 atoms, 48 k-points, bands at 7 k-points, spin-polarised): 3.5 min on 16 vCPUs (AMD EPYC).", "r²SCAN single point with independent-particle optics, 2 runs (14 atoms, 245 k-points, spin-polarised): 3.1 min (1 k-point for the optics, 41 empty bands) and 34 min (62 empty bands, k·p interpolation between the k-points) on 16 vCPUs (Intel Xeon).", "Together these used 11 vCPU-hours."]}}